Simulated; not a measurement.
{"formula": "SrCu2GeS4", "space_group": "Pmn2_1", "property": "elastic stiffness", "method": {"name": "r²SCAN, from the stresses under strains of about 1% with the atoms relaxed, at 0 K", "program": "dft", "known_error": "In our tests of r²SCAN on semiconductors and insulators without moments, the bulk modulus was typically 6% from the measured one (167 crystals), and the shear modulus 4%, mostly too high (57)."}, "notes": ["The constants are the independent ones, in Voigt's notation, with x along a and y in the plane of a and b.", "The remaining notes are on the crystal's structure and ground state.", "r²SCAN puts Cu's and Ag's filled d levels too high, so such a compound's gap is typically 0.6 to 1.1 eV too narrow, and can close."], "values": {"bulk_modulus_GPa": null, "shear_modulus_GPa": null, "young_modulus_GPa": null, "poisson_ratio": null, "elastically_stable": false, "elastic_constants_GPa": {"C11": 107, "C12": 44.8, "C13": 49.1, "C22": 76.8, "C23": 37.3, "C33": 104, "C44": -7.1, "C55": 21.9, "C66": 17.0}, "density_g_per_cm3": 4.06}, "measured": ["Measured on Cu2SrGeS4 (trigonal): density 4 g/cm³ (directly measured, not X-ray).", "Measured on Cu2SrGeS4 (trigonal): density 4.12 g/cm³ (from lattice parameters, X-ray)."], "structure": {"cell": {"a": 8.662, "b": 6.229, "c": 6.295}, "sites": [["Sr", "2a", 0, 0.246, 0], ["Cu", "4b", 0.2502, 0.6912, 0.0043], ["Ge", "2a", 0, 0.8006, 0.4914], ["S", "2a", 0, 0.1542, 0.54], ["S", "2a", 0, 0.7625, 0.137], ["S", "4b", 0.1993, 0.6431, 0.6486]], "relaxed_in": "r²SCAN", "starting_structure": "a calculated one from the Alexandria database"}, "ground_state": {"method": "r²SCAN", "program": "dft", "energy_above_hull_meV_per_atom": 53, "magnetic_order": "none"}, "notes_on_the_results": {"notes": ["The crystal is mechanically unstable, and has no moduli: the strain ε₄ lowers its energy.", "The remaining notes are on the crystal's structure and ground state.", "The crystal lies 53 meV per atom above another structure of this formula, one from the Materials Project in space group P3_221."]}, "run_times": {"this_property": ["r²SCAN relaxation in a fixed cell for the elastic constants, 7 runs (16 atoms, 72 k-points): from 29 s (3 steps) to 81 s (6 steps) on 16 vCPUs (Intel Xeon), summing to 5.3 min."]}}